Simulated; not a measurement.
{"formula": "C24H24Cl6Cu2N4O8", "space_group": "P-1", "property": "surface energy and band edges", "of": {"face": "(0 1 0)", "terminations": ["2 N (out of N2Cl), with half a plane of H at 0.29 Å, C2H (out of C3OH) at 0.45 Å, H at 0.75 Å, C at 0.93 Å, C at 1.02 Å, H (out of HCl) at 1.25 Å, C at 1.39 Å, C (out of CH) at 1.61 Å, 2 H (out of CH2) at 1.81 Å, CH at 2.00 Å, C (out of CH) at 2.39 Å, CH (out of CH2) at 2.55 Å and CH at 2.73 Å beneath it as cut", "H (out of CH2), with H (out of CH) at 0.19 Å, C (out of CH2) at 0.68 Å, H (out of CH) at 0.86 Å, Cl (out of HCl) at 1.26 Å, CO (out of C3OH) at 1.93 Å, half a plane of H at 2.28 Å, Cl (out of N2Cl) at 2.58 Å and C at 2.78 Å beneath it as cut"]}, "method": {"name": "r²SCAN+rVV10 on a slab, with HSE06 for the band edges that are marked so", "program": "dft", "known_error": "Magnets with a gap are untested, and on ten faces of other crystals ionisation energies were on average 0.8 eV too low in r²SCAN and 0.4 eV off in HSE06, and up to 1.7 and 1.1 too low."}, "notes": ["The slab was started in the crystal's magnetic order, and no other was tried at the face.", "Layers, chains or molecules can stay where the learned potential left them, with forces under the limit, so the outer atoms' moves are unsure.", "The moments are sizes, for each element's outermost atoms, however deep those lie. Each is within a sphere whose radius is about 0.4 of its atom's shortest bond, so a change in that bond at the face changes the value by that alone.", "The cut isn't flat, but goes round some atoms.", "The cut breaks 1.0 N–Cu (2.18 Å) bonds per nm², for the two new faces together.", "The slab's two sides differ, so its energy and stress are their means, and any pair of numbers is in the order of the terminations.", "The slab's atoms weren't shaken in DFT, so any distortion that orders the orbitals at the face may have been missed. In our tests with a U on six faces whose ions have a choice of orbitals, shaking lowered two surface energies, by 12 and 23%.", "The slab is bare and stoichiometric. A learned potential (PET-OMat) chose its cut and starting positions, from which r²SCAN+rVV10 relaxed it, with its middle held. A reconstruction may have been missed.", "The remaining notes are on the crystal's structure and ground state.", "Without a U, the gap in r²SCAN+rVV10 of a compound with moments on an open d shell can be several times too narrow.", "r²SCAN+rVV10 can choose the wrong magnetic order, or give one to a crystal that really has none."], "caution": "Some of these results are doubtful; see the notes after them.", "values": {"mean_surface_energy_J_per_m2": 0.18, "ionisation_energy_eV": [5.49, 5.6], "electron_affinity_eV": [4.06, 4.17], "ionisation_energy_hse06_eV": [6.97, 7.11], "electron_affinity_hse06_eV": [3.15, 3.29], "mean_tensile_surface_stress_averaged_over_directions_N_per_m": 0.0, "outer_atoms_move_out_from_slab_middle_A": [{"N": -0.23}, {"H": 0.1}], "moment_within_spheres_of_topmost_atoms_μB": [{"Cu": 0.67}, {"Cu": 0.63}], "their_moment_within_spheres_in_the_crystal_μB": [{"Cu": 0.67}, {"Cu": 0.67}]}, "structure": {"cell": {"a": 7.467, "b": 7.776, "c": 13.638, "alpha": 103.65, "beta": 103.55, "gamma": 89.07}, "sites": [["N", "2i", 0.1182, 0.2871, 0.2108], ["N", "2i", 0.1284, 0.2898, 0.3098], ["H", "2i", -0.0033, 0.7503, 0.5793], ["H", "2i", 0.0358, 0.7703, 0.9383], ["H", "2i", 0.0829, 0.3823, 0.6714], ["H", "2i", 0.0987, 0.9294, 0.437], ["H", "2i", 0.1853, 0.053, 0.025], ["H", "2i", 0.211, 1.0183, 0.5705], ["H", "2i", 0.2716, 0.2576, 0.7163], ["H", "2i", 0.2666, 0.4808, 0.7809], ["H", "2i", 0.2939, 0.8775, 0.7077], ["H", "2i", 0.2619, 0.575, 0.2238], ["H", "2i", 0.317, 0.0437, 0.4727], ["H", "2i", 0.4499, 0.1894, 0.1647], ["Cu", "2i", 0.3748, 0.4165, 0.4234], ["C", "2i", 0.0164, 0.7648, 0.6622], ["C", "2i", 0.0342, 0.778, 0.8597], ["C", "2i", 0.1788, 0.8344, 0.7332], ["C", "2i", 0.1886, 0.8469, 0.8375], ["C", "2i", 0.231, 0.3886, 0.705], ["C", "2i", 0.2302, 0.9535, 0.4938], ["C", "2i", 0.2519, 0.6753, 0.1793], ["C", "2i", 0.3235, 0.0287, 0.0144], ["C", "2i", 0.3271, 0.7839, 0.4968], ["C", "2i", 0.3351, 0.4364, 0.6325], ["C", "2i", 0.3487, 0.9244, 0.9203], ["C", "2i", 0.4727, 0.1044, 0.0936], ["O", "2i", 0.2585, 0.6467, 0.4288], ["O", "2i", 0.2656, 0.3806, 0.5364], ["O", "2i", 0.473, 0.7912, 0.5678], ["O", "2i", 0.4853, 0.5264, 0.6719], ["Cl", "2i", 0.0146, 0.7021, 0.1263], ["Cl", "2i", 0.3666, 0.5982, 0.078], ["Cl", "2i", 0.3555, 0.8763, 0.2628]], "relaxed_in": "r²SCAN+rVV10", "starting_structure": "a measured one from the Crystallography Open Database", "slab": {"atoms": 204, "thickness_A": 22.6, "surface_cell": {"a": 7.47, "b": 13.93, "gamma": 107.9}}}, "ground_state": {"method": "r²SCAN+rVV10", "program": "dft", "energy_above_hull_meV_per_atom": 301, "magnetic_order": "antiferromagnetic"}, "notes_on_the_results": {"notes": ["Relaxing moves H atoms by up to 1.2 Å, so the values are of a face that has rearranged, and may no longer end as it was cut.", "The remaining notes are on the crystal's structure and ground state.", "Its volume ends 6% smaller than in the measured structure from which it began. The calculation leaves out thermal and zero-point expansion."]}, "run_times": {"this_property": ["The learned potential PET-OMat, first guess at the structure, which DFT may not use (68 atoms): 28 s on 4 vCPUs (Intel Xeon).", "The learned potential PET-OMat, screening and relaxations of candidate slabs, 5 runs: from 10 s (at most 96 atoms) to 21 min (at most 200 atoms, 9 faces) on 16 vCPUs (AMD EPYC), summing to 38 min.", "r²SCAN+rVV10 relaxation in a fixed cell, 8 runs (spin-polarised, cell with vacuum): from 2.1 min (68 atoms, 9 k-points, 9 steps) to 12 min (204 atoms, 6 k-points, 19 steps) on 16 vCPUs (AMD EPYC), summing to 50 min.", "r²SCAN+rVV10 single point, 18 runs (spin-polarised): from 21 s (68 atoms, 4 k-points, cell with vacuum) to 3.7 min (204 atoms, 6 k-points, cell with vacuum) on 16 vCPUs, summing to 26 min.", "r²SCAN+rVV10 single point with band energies, 5 runs (spin-polarised): from 28 s (68 atoms, 12 k-points, bands at 1 k-point) to 15 min (204 atoms, 6 k-points, bands at 17 k-points, cell with vacuum) on 16 vCPUs, summing to 32 min.", "HSE06 single point with band energies (68 atoms, 12 k-points, bands at 1 k-point, spin-polarised): 83 s on 32 vCPUs (AMD EPYC).", "HSE06 single point, 4 runs (spin-polarised, cell with vacuum): from 1.9 min (68 atoms, 4 k-points) to 3.0 min (136 atoms, 2 k-points) on 16 vCPUs, summing to 10 min.", "Together these used 43 vCPU-hours.", "These runs were for 4 cuts of its faces together."]}}